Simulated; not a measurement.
{"formula": "Sc6Cu2O", "space_group": "P2_1/c", "property": "plasma frequency and Fermi velocity", "method": {"name": "r²SCAN", "program": "The DFT code and BoltzTraP2 26.3.1", "known_error": "In our tests on 28 metals, its plasma frequencies missed the measured ones by 13% in the median and were mostly too high, most of all in the magnets Fe and FeSn, at 1.7 and 2.6 times the measured."}, "notes": ["BoltzTraP2 interpolated the bands from 3476 irreducible k-points. The sums over the Fermi surface are at 300 K, without spin–orbit coupling. The plasma frequency is Drude's, unscreened. All electrons are taken to have one mean free path λ, which isn't calculated. Correlations that make electrons heavier are left out.", "The remaining notes are on the crystal's structure and ground state.", "r²SCAN binds monovalent Cu in oxides too weakly against divalent Cu and the metal, by about 0.1 eV for each Cu atom in our test against measurement. So it makes Cu₂O unstable against CuO and Cu, though the real one is stable.", "r²SCAN puts Cu's and Ag's filled d levels too high, so such a compound's gap is typically 0.6 to 1.1 eV too narrow, and can close."], "caution": "Some of these results are doubtful; see the notes after them.", "structure": {"cell": {"a": 6.027, "b": 6.212, "c": 10.577, "beta": 124.21}, "sites": [["Sc", "4e", 0.1384, 0.0175, 0.2461], ["Sc", "4e", 0.2701, 0.7194, 0.0552], ["Sc", "4e", 0.3363, 0.2174, 0.0548], ["Cu", "4e", 0.2745, 0.0421, 0.7518], ["O", "2a", 0, 0, 0]], "relaxed_in": "r²SCAN", "starting_structure": "a calculated one from the Alexandria database"}, "values": {"plasma_frequency_eV": 0.41, "rms_fermi_velocity_1e5_m_per_s": 1.27, "resistivity_times_mean_free_path_1e-16_ohm_m2": 410, "lowest_plasma_frequency_eV": 0.37, "highest_plasma_frequency_eV": 0.45, "resistivity_times_mean_free_path_along_best_axis_1e-16_ohm_m2": 359, "resistivity_times_mean_free_path_along_worst_axis_1e-16_ohm_m2": 508}, "ground_state": {"method": "r²SCAN", "program": "dft", "energy_above_hull_meV_per_atom": 20, "magnetic_order": "none"}, "notes_on_the_results": {"notes": ["The plasma frequency is 0.45 eV along b, 0.42 at 3° from [10−1] and 0.37 at 23° from the normal to the bc plane, with a root mean square of 0.41. On their own k-mesh, these sums have 0.073 states per eV and atom at the Fermi level.", "The resistivity times λ is 359 × 10⁻¹⁶ Ω m² along b, 391 at 11° from a and 508 at 11° from the normal to the ab plane, with a harmonic mean of 410.", "In this method it has few carriers, whose number rests on a slight overlap of the bands, so these figures are only rough."]}, "run_times": {"this_property": ["r²SCAN single point with band energies, 13 runs (18 atoms, 150 k-points): from 19 s (bands at 74 k-points) to 85 s (bands at 869 k-points) on 16 vCPUs (AMD EPYC), summing to 11 min.", "BoltzTraP2, band interpolation and Boltzmann transport, 4 runs (18 atoms, 11 bands): from 3 s (74 irreducible k-points) to 7 s (1,308 irreducible k-points) on 4 vCPUs (AMD EPYC), summing to 16 s.", "BoltzTraP2, band interpolation and Boltzmann transport (18 atoms, 11 bands, 3,476 irreducible k-points): 24 s on 32 vCPUs (AMD EPYC).", "Together these used 3.3 vCPU-hours."]}}